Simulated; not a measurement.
{"formula": "BaBi2Mo4O16", "space_group": "C2/c", "property": "electronic permittivity and Born charges", "method": {"name": "HSE06 perturbation theory, with the ions held, on the structure from r²SCAN", "program": "dft", "known_error": "In our tests of HSE06 on 19 crystals without moments, the electronic permittivity was typically 2% from the measured one, and at worst 35% too low."}, "notes": ["The indices and the reflectance, at normal incidence, hold well below the gap and above the vibrations, and the polarisability is by Clausius and Mossotti's relation. A single permittivity is a mean over directions, and the single index and the reflectance follow from the mean electronic permittivity. The principal indices are listed lowest first, and the birefringence is their spread.", "Tensors have x along a and y in the plane of a and b, and a Born tensor is that of the atom at its site's listed position, with a row for each direction of the field. An element's sites are numbered in the structure's order.", "The structure's stability wasn't tested in HSE06.", "The values leave out spin–orbit coupling.", "The remaining notes are on the crystal's structure and ground state.", "With spin–orbit coupling a gap in r²SCAN is usually too narrow, so it needn't be nearer the real one than the gap without."], "caution": "The crystal's structure or ground state is in some doubt; see the notes after the results.", "values": {"electronic_permittivity": 4.26, "refractive_index": 2.06, "principal_refractive_indices": [1.989, 2.083, 2.115], "birefringence": 0.126, "reflectance_below_the_gap": 0.12, "electronic_polarisability_Å3_per_formula_unit": 41.6, "electronic_permittivity_tensor": [[4.46, 0, 0.08], [0, 4.34, 0], [0.08, 0, 3.97]], "born_charges_e": [{"site": "Ba", "mean": 3.38, "tensor": [[2.68, 0, -0.07], [0, 3.62, 0], [0.22, 0, 3.83]]}, {"site": "Bi", "mean": 5.27, "tensor": [[6.05, 0.11, 0.05], [-0.34, 5.7, 0.17], [0.13, -0.12, 4.07]]}, {"site": "Mo1", "mean": 4.89, "tensor": [[4.87, 0.61, -0.28], [-0.31, 4.54, 0.09], [0.08, 0, 5.27]]}, {"site": "Mo2", "mean": 4.92, "tensor": [[5.34, -0.26, 0.81], [-0.38, 5.38, -0.07], [0.04, -0.11, 4.03]]}, {"site": "O1", "mean": -1.46, "tensor": [[-1.28, 0.16, 0.87], [0.2, -0.87, -0.38], [0.93, -0.15, -2.23]]}, {"site": "O2", "mean": -1.72, "tensor": [[-1.11, 0.76, -0.03], [0.8, -2.81, -0.53], [0.15, -0.58, -1.23]]}, {"site": "O3", "mean": -2.47, "tensor": [[-2.13, 0.67, 0.82], [0.74, -3.75, -0.94], [0.65, -0.62, -1.53]]}, {"site": "O4", "mean": -2.43, "tensor": [[-2.74, -0.5, 1.58], [-0.52, -1.62, -0.19], [1.25, -0.27, -2.93]]}, {"site": "O5", "mean": -1.8, "tensor": [[-1.54, -0.69, -0.9], [-0.73, -1.21, -0.61], [-1.08, -0.95, -2.64]]}, {"site": "O6", "mean": -2.29, "tensor": [[-3.02, -1.33, -1.32], [-1.13, -1.86, -0.38], [-1.14, -0.59, -1.98]]}, {"site": "O7", "mean": -2.33, "tensor": [[-3.09, -0.82, -1.64], [-0.8, -2.17, -0.42], [-1.1, -0.13, -1.72]]}, {"site": "O8", "mean": -2.28, "tensor": [[-2.68, 1.78, 0.08], [1.85, -3.14, -0.28], [-0.01, -0.05, -1.02]]}]}, "structure": {"cell": {"a": 5.324, "b": 12.87, "c": 19.54, "beta": 91.58}, "sites": [["Ba", "4e", 0, 0.0291, 0.25], ["Bi", "8f", 0.0023, 0.1489, 0.4615], ["Mo", "8f", 0.003, 0.2609, 0.8483], ["Mo", "8f", 0.0185, 0.4415, 0.0915], ["O", "8f", 0.1173, 0.4178, 0.3317], ["O", "8f", 0.1197, 0.1419, 0.8232], ["O", "8f", 0.1501, 0.3279, 0.049], ["O", "8f", 0.1645, 0.246, 0.5715], ["O", "8f", 0.2082, 0.307, 0.713], ["O", "8f", 0.2366, 0.149, 0.1368], ["O", "8f", 0.2351, 0.4856, 0.4641], ["O", "8f", 0.2455, 0.4578, 0.6063]], "relaxed_in": "r²SCAN", "starting_structure": "a calculated one from the Materials Project"}, "ground_state": {"method": "r²SCAN", "program": "dft", "energy_above_hull_meV_per_atom": 0, "magnetic_order": "none"}, "notes_on_the_results": {"notes": ["The remaining notes are on the crystal's structure and ground state.", "The ground state's band edges weren't searched for again with spin–orbit coupling, so its gap with that may be too wide.", "Without spin–orbit coupling, a wide gap in r²SCAN of an oxide of Bi is typically within about 10% of the measured edge of absorption."]}, "run_times": {"this_property": ["HSE06 single point (46 atoms, 9 k-points): 39 s on 16 vCPUs (AMD EPYC).", "HSE06 DFPT permittivity and Born charges with their ground state (46 atoms, 9 k-points, further k-points of its own for the field's response): 3.1 min on 32 vCPUs (AMD EPYC).", "Together these used 1.8 vCPU-hours."]}}